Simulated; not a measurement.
{"formula": "Rb2AcReN4", "space_group": "Pmn2_1", "property": "Bader charges", "method": {"name": "r²SCAN, with Bader's analysis of the density", "program": "our DFT code", "known_error": "In our tests on over 100 crystals, our DFT code's and VASP's mean charges of an element differed by 0.01 e in the median, and by about 0.3 e at most, in perchlorates, where our DFT code's match a calculation with all the electrons."}, "notes": ["Sites are numbered by element in the order of the structure's list, and are given only where an element's atoms differ by 0.05 e or more.", "A Bader charge is not an oxidation state: in a salt it's usually smaller, and in an alloy it also counts how the atoms share the space.", "Our own script averages the atoms' charges, and gives any maximum of the density on a bond between two like atoms of a non-metal or metalloid to those atoms.", "The values leave out spin–orbit coupling.", "The remaining notes are on the crystal's structure and ground state.", "The gap in r²SCAN is typically 20 to 30% too narrow, by our tests."], "values": {"mean_charges_e": {"Rb": 0.8, "Ac": 2.12, "Re": 2.21, "N": -1.48}, "charges_of_unlike_sites_e": {"N1": -1.48, "N2": -1.44, "N3": -1.51}, "mean_basin_volumes_Å3": {"Rb": 26.8, "Ac": 26.6, "Re": 13.7, "N": 20.0}}, "structure": {"cell": {"a": 7.215, "b": 8.221, "c": 5.908}, "sites": [["Rb", "4b", 0.2314, 0.1347, 0], ["Ac", "2a", 0, 0.4054, 0.4782], ["Re", "2a", 0, 0.6692, 0.9526], ["N", "2a", 0, 0.4556, 0.0392], ["N", "2a", 0, 0.6683, 0.6483], ["N", "4b", 0.2137, 0.7722, 0.038]], "relaxed_in": "r²SCAN", "starting_structure": "a calculated one from the Alexandria database"}, "ground_state": {"method": "r²SCAN", "program": "our DFT code", "energy_above_hull_meV_per_atom": 13, "magnetic_order": "none"}, "run_times": {"this_property": ["Our DFT code, r²SCAN single point with Bader charges (16 atoms, 120 k-points): 64 s on 4 vCPUs (Intel Xeon)."]}}